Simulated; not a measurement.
{"formula": "TiCu3Zn9", "space_group": "C2/m", "property": "Bader charges", "method": {"name": "r²SCAN, with Bader's analysis of the density", "program": "our DFT code", "known_error": "In our tests on over 100 crystals, our DFT code's and VASP's mean charges of an element differed by 0.01 e in the median, and by about 0.3 e at most, in perchlorates, where our DFT code's match a calculation with all the electrons."}, "notes": ["Sites are numbered by element in the order of the structure's list, and are given only where an element's atoms differ by 0.05 e or more.", "A Bader charge is not an oxidation state: in a salt it's usually smaller, and in an alloy it also counts how the atoms share the space.", "Our own script averages the atoms' charges, and gives any maximum of the density on a bond between two like atoms of a non-metal or metalloid to those atoms.", "Electrons between the atoms, as in an electride, count as an atom's unless the density has a maximum there."], "caution": "The crystal's structure or ground state is in some doubt; see the notes after the results.", "values": {"mean_charges_e": {"Ti": 1.32, "Cu": -0.31, "Zn": -0.04}, "charges_of_unlike_sites_e": {"Cu1": -0.35, "Cu2": -0.29, "Zn1": -0.09, "Zn2": -0.09, "Zn3": 0.01}, "mean_basin_volumes_Å3": {"Ti": 12.8, "Cu": 12.9, "Zn": 14.0}}, "structure": {"cell": {"a": 4.892, "b": 12.052, "c": 6.509, "beta": 112.03}, "sites": [["Ti", "2a", 0, 0, 0], ["Cu", "2c", 0, 0, 0.5], ["Cu", "4e", 0.25, 0.25, 0], ["Zn", "2d", 0, 0.5, 0.5], ["Zn", "8j", 0.1079, 0.3935, 0.2095], ["Zn", "8j", 0.1639, 0.1736, 0.3398]], "relaxed_in": "r²SCAN", "starting_structure": "a calculated one from the Alexandria database"}, "ground_state": {"method": "r²SCAN", "program": "our DFT code", "energy_above_hull_meV_per_atom": 33, "magnetic_order": "antiferromagnetic"}, "notes_on_the_results": {"notes": ["The remaining notes are on the crystal's structure and ground state.", "Only some starts reach its moments, and DFT often gives such a metal moments that the real one lacks, so this one's may not be real."]}, "run_times": {"this_property": ["Our DFT code, r²SCAN single point with Bader charges (26 atoms, 280 k-points, spin-polarised): 7.9 min on 16 vCPUs (AMD EPYC)."]}}